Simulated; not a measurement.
{"formula": "KLiPaSe3", "space_group": "Cmcm", "property": "band gap", "method": {"name": "HSE06, without phonons or spin–orbit coupling", "program": "dft", "known_error": "We have no test on such magnets, and in our tests on four magnetic dioxides of actinides HSE06 missed the measured gap by 0.3 eV on average."}, "notes": ["Whether the gap is direct is judged in the zone of the magnetic cell, which is twice as large as the crystal's primitive cell and folds its bands.", "Spin–orbit coupling, which is left out, splits a partly filled f shell, and may change this gap markedly.", "The remaining notes are on the crystal's structure and ground state.", "Few compounds of Pa have been made, so a missing competing phase is likelier than usual.", "A partly filled 5f shell has several states in r²SCAN, and a calculation can end in one that is up to 0.1 eV per atom above the lowest, with another gap and another ranking of the magnetic orders.", "r²SCAN puts the filled 5f levels of protactinium too high and the empty ones too low, so the real gap may be much wider than r²SCAN's.", "r²SCAN+rVV10 can choose the wrong magnetic order, or give one to a crystal that really has none."], "caution": "The crystal's structure or ground state is in some doubt; see the notes after the results.", "values": {"band_gap_eV": 2.37, "gap_type": "indirect, but nearly direct", "least_direct_gap_eV": 2.38, "band_gap_with_spin_orbit_eV": null}, "structure": {"cell": {"a": 4.257, "b": 14.027, "c": 10.996}, "sites": [["K", "4c", 0, 0.2572, 0.25], ["Li", "4c", 0, 0.5359, 0.25], ["Pa", "4a", 0, 0, 0], ["Se", "4c", 0, 0.9381, 0.25], ["Se", "8f", 0, 0.37, 0.5562]], "relaxed_in": "r²SCAN+rVV10", "starting_structure": "a calculated one from the Open Quantum Materials Database"}, "ground_state": {"method": "r²SCAN+rVV10", "program": "dft", "energy_above_hull_meV_per_atom": 0, "band_gap_eV": 0.85, "band_gap_with_spin_orbit_eV": 0.71, "magnetic_order": "antiferromagnetic"}, "notes_on_the_results": {"notes": ["HSE06 with spin–orbit coupling isn't set up here for magnets. The change that the coupling makes in r²SCAN+rVV10 would leave a gap of 2.23 eV, but what it does to this partly filled shell there needn't hold in HSE06.", "The remaining notes are on the crystal's structure and ground state.", "The ground state's moments on protactinium are the spins alone, without the orbital moments that spin–orbit coupling brings. The real moments on protactinium, and their order, may be quite different, or they may vanish.", "The ground state's band edges weren't searched for again with spin–orbit coupling, so its gap with that may be too wide."]}, "run_times": {"this_property": ["HSE06 single point with band energies, 2 runs (24 atoms, 12 k-points, bands at 8 k-points, spin-polarised): 16 to 18 min each on 32 vCPUs (Intel Xeon).", "PBEsol+U single point, 2 runs (24 atoms, 4 k-points, spin-polarised): 39 s to 7.5 min each on 4 vCPUs (Intel Xeon).", "PBEsol+U search for the lowest filling of the orbitals (24 atoms, 4 k-points, spin-polarised, light settings): 9.1 min on 4 vCPUs (Intel Xeon).", "Together these used 19 vCPU-hours."]}}